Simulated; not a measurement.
{"formula": "LaNiGa", "space_group": "P2_1/c", "property": "surface energy and work function", "of": {"face": "(0 0 1)", "termination": "Ni, with LaGa at 0.51 Å beneath it as cut"}, "method": {"name": "r²SCAN on a slab", "program": "dft", "known_error": "In our r²SCAN tests, work functions were 0.2 eV too low on average and up to 0.7 (37 faces of 16 crystals), and five elements' mean surface energies within 21% of measurement; compounds' are untested."}, "notes": ["The slab has no spin, so any moment that Ni would take up at the face is left out.", "The surface stress is rough: in our test on one face of a metal, it went from 0.8 to 1.9 N/m with the mesh and the thickness.", "The cut breaks 15.7 La–Ga (3.30 to 3.38 Å), 10.5 La–Ni (2.81 to 3.32 Å), 5.2 La–La (3.94 Å) and 5.2 Ni–Ga (2.37 Å) bonds per nm², for the two new faces together.", "The slab is bare and stoichiometric. A learned potential (PET-OMat) chose its cut and starting positions, from which r²SCAN relaxed it. A reconstruction may have been missed, and no other thickness was tried."], "caution": "The crystal's structure or ground state is in some doubt; see the notes after the results.", "values": {"surface_energy_J_per_m2": 1.35, "work_function_eV": 3.56, "tensile_surface_stress_averaged_over_directions_N_per_m": 0.6, "outer_atoms_move_out_from_slab_middle_A": {"Ni": -0.17}}, "structure": {"cell": {"a": 5.987, "b": 6.379, "c": 7.963, "beta": 124.98}, "sites": [["La", "4e", 0.2043, 0.1395, 0.4104], ["Ni", "4e", 0.3672, 0.6087, 0.3338], ["Ga", "4e", 0.2749, 0.6334, 0.5879]], "relaxed_in": "r²SCAN", "starting_structure": "a calculated one from the Materials Project", "slab": {"atoms": 24, "thickness_A": 13.0, "surface_cell": {"a": 5.99, "b": 6.38, "gamma": 90.0}}}, "ground_state": {"method": "r²SCAN", "program": "dft", "energy_above_hull_meV_per_atom": 0, "magnetic_order": "none"}, "notes_on_the_results": {"notes": ["Another cut of this face gives 1.35 J/m².", "The remaining notes are on the crystal's structure and ground state.", "Learned potentials relaxed some other structures of this formula and put them higher, and DFT didn't calculate them, so one may still be lower."]}, "run_times": {"this_property": ["The learned potential PET-OMat, first guess at the structure, which DFT may not use (12 atoms): 11 s on 4 vCPUs (AMD EPYC).", "The learned potential PET-OMat, screening and relaxations of candidate slabs, 3 runs (at most 112 atoms): from 62 s (1 face) to 3.8 min (14 faces) on 16 vCPUs, summing to 5.9 min.", "r²SCAN relaxation in a fixed cell (36 atoms, 30 k-points, cell with vacuum, 6 steps): 75 s on 16 vCPUs (AMD EPYC).", "r²SCAN single point (36 atoms, 63 k-points, cell with vacuum): 2.2 min on 4 vCPUs (Intel Xeon 6975P-C).", "r²SCAN single point (12 atoms, 882 k-points): 43 s on 16 vCPUs (AMD EPYC).", "r²SCAN relaxation in a fixed cell, 3 runs (24 atoms, 42 k-points, cell with vacuum, 5 steps): 40 to 57 s each on 16 vCPUs (AMD EPYC), summing to 2.4 min.", "r²SCAN single point, 5 runs: from 32 s (12 atoms, 900 k-points) to 66 s (24 atoms, 90 k-points, cell with vacuum) on 16 vCPUs (AMD EPYC), summing to 4.2 min.", "Together these used 4.0 vCPU-hours.", "These runs were for 4 cuts of its faces together."]}}